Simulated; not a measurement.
{"formula": "Na2ZnGeBr6", "space_group": "R3", "property": "Bader charges", "method": {"name": "r²SCAN+rVV10, with Bader's analysis of the density", "program": "our DFT code", "known_error": "In our tests on over 100 crystals, our DFT code's and VASP's mean charges of an element differed by 0.01 e in the median, and by about 0.3 e at most, in perchlorates, where our DFT code's match a calculation with all the electrons."}, "notes": ["A Bader charge is not an oxidation state: in a salt it's usually smaller, and in an alloy it also counts how the atoms share the space.", "Our own script averages the atoms' charges, and gives any maximum of the density on a bond between two like atoms of a non-metal or metalloid to those atoms.", "The remaining notes are on the crystal's structure and ground state.", "The gap of a halide in r²SCAN+rVV10 is typically 25 to 35% too narrow, by our tests."], "structure": {"cell": {"a": 7.046, "c": 20.543}, "sites": [["Na", "3a", 0, 0, 0], ["Na", "3a", 0, 0, 0.4896], ["Zn", "3a", 0, 0, 0.2459], ["Ge", "3a", 0, 0, 0.7998], ["Br", "9b", -0.0003, 0.3397, 0.9121], ["Br", "9b", 0.0252, 0.6817, 0.4061]], "relaxed_in": "r²SCAN+rVV10", "starting_structure": "a calculated one from the Alexandria database"}, "values": {"mean_charges_e": {"Na": 0.88, "Zn": 1.02, "Ge": 0.99, "Br": -0.63}, "mean_basin_volumes_Å3": {"Na": 9.6, "Zn": 16.6, "Ge": 19.6, "Br": 39.8}}, "ground_state": {"method": "r²SCAN+rVV10", "program": "our DFT code", "energy_above_hull_meV_per_atom": 43, "magnetic_order": "none"}, "run_times": {"this_property": ["Our DFT code, r²SCAN+rVV10 single point with Bader charges (10 atoms, 162 k-points): 81 s on 4 vCPUs (Intel Xeon)."]}}